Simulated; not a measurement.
{"formula": "CsH3PO3F", "space_group": "P2_1/c", "property": "effective masses", "method": {"name": "r²SCAN+rVV10 without spin–orbit coupling or phonons, as the bare bands' conductivity masses, averaged over each edge's carriers at 300 K", "program": "The DFT code and BoltzTraP2 26.3.1", "known_error": "We have no test on bands as narrow as its holes', whose masses depend strongly on the functional, and whose real carriers often hop as small polarons, while in our tests the electrons' masses of 12 semiconductors were 8% off HSE06's."}, "notes": ["A carrier's mass is the harmonic mean over directions.", "The distance to the next band is the least at one k-point, among the states within 0.1 eV of the edge.", "Coordinates of k are in the reciprocal axes of the conventional cell.", "The remaining notes are on the crystal's structure and ground state.", "The gap in r²SCAN+rVV10 is typically 20 to 30% too narrow, by our tests."], "caution": "Some of these results are doubtful; see the notes after them.", "structure": {"cell": {"a": 5.521, "b": 4.825, "c": 18.029, "beta": 91.04}, "sites": [["Cs", "4e", 0.2195, 0.1689, 0.4146], ["H", "4e", 0.1688, 0.0756, 0.2271], ["H", "4e", 0.2493, 0.5317, 0.5551], ["H", "4e", 0.3214, 0.5964, 0.2422], ["P", "4e", 0.2979, 0.2256, 0.1739], ["O", "4e", 0.183, 0.1756, 0.0981], ["O", "4e", 0.2451, 0.5394, 0.1924], ["O", "4e", 0.4363, 0.6578, 0.3179], ["F", "4e", 0.2854, 0.6917, 0.5182]], "relaxed_in": "r²SCAN+rVV10", "starting_structure": "a measured one from the Crystallography Open Database"}, "values": {"electron_mass_mₑ": 1.1, "electron_masses_by_direction_mₑ": {"along b": 0.95, "at 14° from a": 0.99, "at 14° from the normal to the ab plane": 1.6}, "electron_density_of_states_mass_mₑ": 2.0, "effective_density_of_conduction_states_at_300_K_per_cm3": 7.3e+19, "conduction_bottom_at": "near k = (0.5, 0.43, 0)", "distance_to_the_next_conduction_band_eV": 0.0, "hole_mass_mₑ": 15, "hole_masses_by_direction_mₑ": {"along b": 8.4, "at 10° from the normal to the bc plane": 21, "at 10° from c": 37}, "hole_density_of_states_mass_mₑ": 15, "effective_density_of_valence_states_at_300_K_per_cm3": 1.4e+21, "valence_top_at": "near k = (0.35, 0, −0.36)", "distance_to_the_next_valence_band_eV": 0.0}, "ground_state": {"method": "r²SCAN+rVV10", "program": "dft", "energy_above_hull_meV_per_atom": 8, "magnetic_order": "none"}, "notes_on_the_results": {"notes": ["HSE06 puts the conduction bottom at Γ, so the electrons' masses may differ from these."]}, "run_times": {"this_property": ["r²SCAN+rVV10 single point with band energies, 7 runs (36 atoms, 24 k-points): from 9 s (bands at 2 k-points) to 53 s (bands at 320 k-points) on 16 vCPUs (AMD EPYC), summing to 3.4 min.", "BoltzTraP2, band interpolation and Boltzmann transport (36 atoms, 12 bands, 681 irreducible k-points): 19 s on 4 vCPUs (Intel Xeon).", "Together these used 55 vCPU-minutes."]}}